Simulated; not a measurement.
{"step": "NH2NH* → NH2* + NH*", "face": "ε-TaN(10-11)", "about": "Part of a network of reactions for the thermal atomic layer deposition of TaN on itself. The slab was cut from the crystal at rev-vdW-DF2's lattice (a = 5.210, c = 2.913 Å), and is 9.2 Å thick, with its lowest 58% of atoms held and N outermost. In rev-vdW-DF2 it had the lowest surface energy of 12 endings with the film's own formula, of 4 low-index faces that aren't polar, each in its smallest cell. In rev-vdW-DF2's tests of this slab with Cl, CO and an adatom, a finer k-mesh than the energies' moved an energy of adsorption by up to 0.02 eV (0.7%), a wider cell (where the site was the same) by 0.006 eV (0.3%), and more held layers by 0.03 eV (1.1%), where the percentages are of those energies' mean size. Vibrations are taken on a rigid slab, so by the reduced mass the stretch of a bond to one of its N, other than H's, can be a quarter or more too low. The film is taken to be this form of the crystal, though it may grow in another, or be amorphous.", "method": "Plane-wave PAW DFT in our DFT code. rev-vdW-DF2 made the structures and vibrations, from starts that learned potentials proposed, and r²SCAN+rVV10, optB88-vdW and RPBE are single points on those structures. optB88-vdW is close kin to rev-vdW-DF2, so their agreement shows little, and RPBE has no dispersion, so it binds large fragments too weakly. A star marks what is adsorbed. Each fragment is alone in its cell on a clean face, where a film that grows is crowded and rough. Energies are electronic, with no zero-point energy unless they say so. The slab is Ta48N48, with its lowest 56 atoms held, in a cell of 1.12 nm² by 25 Å, with a dipole correction. Its k-mesh is 2×2 shifted for structures and 3×3 shifted for energies, which are extrapolated from a Gaussian smearing of 0.2 eV. Each energy had a search for lower electronic states. rev-vdW-DF2's also tested for a magnet, and the other methods have spin only where it found one. Wavenumbers are with the slab held still, so by the reduced mass the stretch of a bond to one of its atoms is too low, by up to about half where that atom is much the lighter. Reactants and products are each at their lowest found, and apart, from runs that aren't among those timed here. Atoms count as bonded within 1.22 times the sum of their covalent radii plus 0.1 Å, and hollows of different stacking aren't told apart.", "search": "The learned potential PET-MAD began 18 scans and 40 guesses with the bonds half made, and refined the lowest, which it also tried at 24 other places. Another learned potential climbed from 32 copies of the lowest tops. DFT tried 3 of the lowest paths, and a lower one may exist. Moves between sites and conformers are taken to be faster than the step. One calculator jumped between all these structures, which is the likely cause of any warning on its trajectory's energy.", "known_errors": ["Against 15 barriers of small molecules on Ru, Rh, Ir and NiAl, derived from measurements (three are those of functionals that match molecular beams, one of them RPBE), the mean absolute error was 0.41 eV (46% of the mean size) in rev-vdW-DF2, 0.50 (55%) in r²SCAN+rVV10, 0.35 (39%) in optB88-vdW and 0.16 (18%) in RPBE. On average rev-vdW-DF2 put the 7 from the gas 0.56 eV (77%) too low, the 5 splittings on the surface 0.29 eV (31%) too low and the 3 recombinations 0.28 eV (22%) too high. In rev-vdW-DF2, 29 differences between them of over 0.2 eV (0.87 on average) were 58% off, and 86% had the right sign. So rev-vdW-DF2 missed our pass mark (0.2 eV and 25%, with differences under 50% off and 85% right in sign). RPBE met it. Trends between faces are barely tested. No measured case had a halogen, a precursor or a large ligand, or was on Mo or a silicide.", "A random 162 steps were searched again on PET-MAD alone, about three times as hard and from another seed. In rev-vdW-DF2 its top was over 0.1 eV lower (about 14% of a typical barrier) in 24, and that much higher in 11. Only 10 of the lower ones were converged saddles that lead to the products, and those were at most 0.5 eV lower.", "As a test of the program alone, VASP made r²SCAN+rVV10 single points on the same structures for 1099 steps of smaller fragments without spin. Its barriers differed from our DFT code's by a mean 0.004 eV (0.6% of their mean size), and by at most 0.03."], "outcome": "The top is a saddle that was converged on DFT's forces, with a negative curvature along its mode. DFT relaxations from its two sides gave the structures before and after it. Those could stop at 0.05 eV/Å, so either may be a shelf and no true minimum.", "top_above_the_reactants_eV": {"rev-vdW-DF2": 0.32, "r²SCAN+rVV10": 0.36, "optB88-vdW": 0.27, "RPBE": 0.2, "range": "0.16 eV, 56% of their mean size (0.09 eV without RPBE)"}, "reaction_energy_eV": {"rev-vdW-DF2": -2.94, "r²SCAN+rVV10": -3.13, "optB88-vdW": -3.05, "RPBE": -3.01, "range": "0.19 eV, 6% of their mean size (0.19 eV without RPBE)", "signs": "agree"}, "rates": {"about": "By transition-state theory, at kT/h over the highest in free energy of the top and the two sides, with no tunnelling, diffusion or count of equivalent paths. Where two fragments meet, a constant is per site, and is to be multiplied by both coverages. The adsorbate's atoms vibrate harmonically on a rigid slab, with imaginary modes and those under 50 cm⁻¹ raised to that, which understates the entropy of what is loosely bound.", "°C": [200, 300, 400], "forward": {"rev-vdW-DF2_zero_point_change_to_the_top_eV": -0.09, "rev-vdW-DF2_prefactor_over_the_top_at_300_°C_per_s": "1.4e+13", "log10_rate_constant_per_s": {"rev-vdW-DF2": [10.7, 11.2, 11.6], "r²SCAN+rVV10": [10.2, 10.8, 11.2], "optB88-vdW": [11.1, 11.6, 11.9], "RPBE": [11.9, 12.2, 12.4], "range": [1.7, 1.4, 1.2], "range_without_RPBE": [0.9, 0.8, 0.7]}}, "backward": {"rev-vdW-DF2_zero_point_change_to_the_top_eV": 0.0, "rev-vdW-DF2_prefactor_over_the_top_at_300_°C_per_s": "7.9e+12", "log10_rate_constant_per_s": {"rev-vdW-DF2": [-21.7, -15.7, -11.4], "r²SCAN+rVV10": [-24.3, -17.8, -13.2], "optB88-vdW": [-22.5, -16.3, -11.9], "RPBE": [-21.4, -15.4, -11.1], "range": [2.9, 2.4, 2.1], "range_without_RPBE": [2.6, 2.1, 1.8]}}}, "in_rev-vdW-DF2": {"apart": {"NH2NH*": "N to 2 Ta; N to 1 Ta", "NH2*": "N to 2 Ta", "NH*": "N to 3 Ta"}, "along_the_path": {"before": {"eV_against_the_top_on_the_structures_mesh": -0.24, "parting_N1–N3_Å": 1.46, "bonded": "N to 2 Ta; N to 1 Ta"}, "top": {"eV_against_the_top_on_the_structures_mesh": 0.0, "parting_N1–N3_Å": 1.74, "bonded": "N to 2 Ta; N to 1 Ta"}, "after": {"eV_against_the_top_on_the_structures_mesh": -2.18, "parting_N1–N3_Å": 2.92, "bonded": "N to 3 Ta; N to 1 Ta"}}, "at_the_top": {"bonds_to_the_slab_Å": {"N1–Ta(s)": [2.18, 2.26], "N3–Ta(s)": [2.17]}, "own_bonds_Å": {"N1–H2": 1.02, "N1–N3": 1.74, "N3–H4": 1.02, "N3–H5": 1.02}, "bader_charge_e": -0.71, "bader_charges_e": {"N1": -1.0, "H2": 0.38, "N3": -0.88, "H4": 0.38, "H5": 0.41}, "work_function_eV": {"clean": 4.28, "with_it": 3.56}, "d_band_centre_of_the_bonded_atoms_when_clean_eV": 0.88, "largest_move_of_a_slab_atom_Å": 0.17, "wavenumbers_cm-1": "590i 139 187 315 433 472 582 627 813 857 1040 1475 3347 3431 3477", "structure_Å": "N1 0.00 0.00 0.73; H2 0.44 -0.52 1.50; N3 -0.30 1.52 1.52; H4 0.20 1.55 2.41; H5 -1.32 1.57 1.63; Ta(s) -1.44 -0.87 -0.78; Ta(s) 0.59 1.73 -0.45"}}, "run_times": ["a search for a fragment's poses with the learned potential PET-MAD (101 atoms): 239 s on 16 vCPUs (Intel Xeon).", "a search for a step's saddles with the learned potential PET-MAD (101 atoms): 1,359 s on 16 vCPUs (Intel Xeon).", "rev-vdW-DF2 search for a saddle and its ends in our DFT code, with the learned potential PET-MAD choosing the steps, 2 runs (101 atoms): 549 to 2,477 s each on 16 vCPUs (AMD EPYC, Intel Xeon).", "rev-vdW-DF2 relaxation of a slab in our DFT code (96 atoms): 72 s on 16 vCPUs (AMD EPYC).", "rev-vdW-DF2 single point on a slab in our DFT code, with a search for lower electronic states, 3 runs (96 to 101 atoms): 51 to 1,028 s each on 16 vCPUs (AMD EPYC, Intel Xeon).", "r²SCAN+rVV10 single point on a slab in our DFT code, with a search for lower electronic states, 2 runs (96 to 101 atoms): 217 to 514 s each on 16 vCPUs (AMD EPYC, Intel Xeon).", "optB88-vdW single point on a slab in our DFT code, with a search for lower electronic states, 2 runs (96 to 101 atoms): 78 to 364 s each on 16 vCPUs (AMD EPYC, Intel Xeon).", "RPBE single point on a slab in our DFT code, with a search for lower electronic states, 2 runs (96 to 101 atoms): 78 to 153 s each on 16 vCPUs (AMD EPYC, Intel Xeon).", "searches for saddles and their ends with a learned potential, and not DFT (101 atoms): 18 s on one shared H100.", "rev-vdW-DF2 force constants of an adsorbate by finite differences in our DFT code (101 atoms): 929 s on 16 vCPUs (AMD EPYC)."]}